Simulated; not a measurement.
{"formula": "Cr2O3", "space_group": "R-3c", "property": "relaxed structure and ground state", "method": {"name": "PBE", "program": "VASP 6.6.1", "in_general": "The crystal is relaxed with density functional theory in VASP, a plane-wave PAW code, using PBE, a GGA functional, with spin. DFT starts from a learned potential's guess (PET-MAD or PET-OMat) where that lies near the starting structure, and from the starting structure too where the guess goes far. A few collinear magnetic orders are tried wherever a moment survives, and the relaxation keeps the starting symmetry unless such an order lowers it. All this is at 0 K, for perfectly ordered crystals, without zero-point energy, spin–orbit coupling, a Hubbard U or long-range dispersion forces. VASP gives the energies, forces and stresses, and our own optimiser moves the atoms and the cell, with the stress corrected for the finite cutoff."}, "structure": {"cell": {"a": 4.939, "c": 13.817}, "sites": [["Cr", "12c", 0, 0, 0.1547], ["O", "18e", 0.3113, 0, 0.25]], "relaxed_in": "PBE", "starting_structure": "a measured one from the Crystallography Open Database", "before_relaxation": {"space_group": "R-3c", "cell": {"a": 4.957, "c": 13.592}, "sites": [["Cr", "12c", 0, 0, 0.1525], ["O", "18e", 0.3057, 0, 0.25]]}}, "values": {"volume_Å3_per_atom": 9.73, "density_g_per_cm3": 5.19, "formation_energy_eV_per_atom": -1.979, "band_gap_eV": 1.61, "least_direct_gap_eV": 1.64, "magnetic_order": "antiferromagnetic", "net_spin_moment_μB_per_formula_unit": 0.0, "largest_atomic_spin_moment_μB": 2.23}, "measured": ["Measured at an unlisted temperature: a = 4.957 Å and c = 13.592 Å (Sawada, Materials Research Bulletin, 1994; COD 9015000). The relaxed volume is 0.9% larger. In the measured cell, the relaxed fractional coordinates put every atom within 0.03 Å of its measured place."], "notes_on_the_results": {"notes": ["Relaxed Cr₂O₃: space group R-3c, 10 atoms in the primitive cell, 9.73 Å³ per atom, 5.19 g/cm³", "Neighbours: Cr has 6 O (3 at 1.97 and 3 at 2.02 Å) [CrO₆ octahedron, angles 82 to 97°]. O has 4 Cr (2 at 1.97 and 2 at 2.02 Å). The shortest Cr–Cr distance is 2.63 Å.", "Formation energy: −1.979 eV per atom, from antiferromagnetic bcc Cr (space group Im-3m) and O₂ molecules.", "Magnetism: antiferromagnetic, with no net moment. Spins are opposed in all of the Cr–Cr pairs at 2.63 Å and in all at 2.87 Å. The spins form alternating (012) layers, 1.4 to 2.3 Å apart. The moments within atomic spheres, whose radii are about 0.4 of each atom's shortest bond and so grow with it, are Cr ±2.23 μB.", "This is the lowest state found from 12 collinear starts. On the structure relaxed from parallel spins, rougher runs with fewer k-points give the states these energies in meV per Cr, by the share of Cr–Cr pairs that are opposed: this order (all at 2.72 Å, all at 2.94 Å and none at 3.69 Å), −90; all at 2.72 Å, 2/3 at 2.94 Å and 1/3 at 3.69 Å, −63; all at 2.72 Å, half at 2.94 Å and half at 3.69 Å, −47; none at 2.72 Å, all at 2.94 Å and all at 3.69 Å, −39; parallel, 0. With each relaxed and with the full k-points, this state lies 125 meV per Cr below parallel spins. The list leaves out further states, from −33 up.", "Band gap (PBE): 1.61 eV, indirect, from a point near k = (0.21, 0.21, 0) to a point near k = (0, 0.35, 0.67). The least direct gap is 1.64 eV, at a point near k = (0, 0.36, 0.78). Here k is in the reciprocal axes of the conventional cell."]}, "run_times": {"this_calculation": ["VASP, PBE single point, 10 runs (10 atoms): from 14 s (108 k-points, light settings) to 79 s (6×6×6 k-mesh, spin-polarised) on 16 vCPUs, summing to 6.3 min.", "VASP, PBE single point, 6 runs (20 atoms, spin-polarised, light settings): from 42 s (49 k-points) to 4.6 min (54 k-points) on 32 vCPUs (AMD EPYC), summing to 13 min.", "The learned potential PET-OMat, finite-difference Hessian to precondition DFT's relaxation, 3 runs: from 9 s (10 atoms) to 9 s (20 atoms) on 4 vCPUs (AMD EPYC), summing to 27 s.", "VASP, PBE relaxation, 2 runs (10 atoms, spin-polarised): 67 s (100 k-points, 2 steps) and 1.8 min (4×4×4 k-mesh, 4 steps) on 16 vCPUs.", "VASP, PBE relaxation (20 atoms, 24 k-points, spin-polarised, 4 steps): 5.1 min on 32 vCPUs (AMD EPYC).", "VASP, PBE single point with band energies (10 atoms, 6×6×6 k-mesh, bands at 146 k-points, spin-polarised): 2.7 min on 16 vCPUs (AMD EPYC).", "Together these used 13 vCPU-hours."]}}